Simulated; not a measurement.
{"material": "amorphous SiO₂/largely crystalline HfO₂ with an oxide layer of 75% Tc and 25% Zr", "family": "dipole layers between amorphous silica and largely crystalline hafnia", "design": {"dopant": "Tc", "codopant": "Zr", "share": 25}, "added_cations_1e14_per_cm2": {"Tc": 5.44, "Zr": 1.81}, "method": "Learned potentials made this structure. NEP89 quenched the two films, and PET-MAD relaxed them, and then, with every mass set to 25 u, melted the middle of the stack at 5000 K, held it at 3200 K for 4.5 ps, cooled it to 1400 K in 9 ps and then to 100 K, and relaxed it. r²SCAN at 500 eV (PAW, Γ point, dipole correction) then relaxed it for up to 12 steps, towards 0.12 eV/Å. Atoms tagged 0 stayed where the potentials put them, and those tagged 2 moved as one body. The undoped stacks' and crystalline oxides' values were calculated beforehand in the DFT code, with the same PAW files. A threshold shift is the vacuum step of a blank, which is the same stack with a layer of HfO₂, less this stack's. In trials with Tc alone, no chain of bonds joined the silica to the hafnia in 8 of 11 cells. The shift of such a cell is that of two separate faces with the oxide between them, and not of a bonded gate stack.", "check_against_measurements": "This method missed its check: for six elements, differences between mean shifts were 0.32 V off, where 0.25 was allowed and predicting no change gives 0.44. That supports a large change's direction, and not its size. The other quantities are unchecked. No measured shift was compared for Tc. No measured shift was compared for Zr.", "limits": "There is no silicon channel, gate metal or fixed charge, and the layer was put at the interface by hand. The potentials have no explicit long-range electrostatics. PET-MAD's energies favour large dipoles more than r²SCAN's do, so it probably exaggerates differences between layers. The slab's free faces can set its gap. The melt's height is fixed by an assumed volume for each oxide, which the added thickness mostly repeats.", "note": "This is one small glass. Its step scatters from glass to glass by 0.6 to 1.2 V, depending on the layer, so only the mean of many is a prediction. A state's shares are as the DFT code divides it among the atoms, and another division would give other shares.", "zero_of_the_shifts": "The blank only adds HfO₂ to HfO₂, which should shift nothing, yet its vacuum step lies 0.26 ± 0.05 V from that of the stack with no layer, for an unknown cause. So the zero of these shifts is unsure by about that much, and those from the blank were mostly more negative than the measured ones. This layer's mean shift is negative from the blank and positive from the stack with no layer, so the calculation doesn't show which way it moves a threshold.", "r2SCAN": {"vacuum_step_hafnia_less_silica_eV": -0.145, "slab_gap_eV": 0.211, "highest_filled_state_shares": {"O": 0.94, "Si": 0.0, "Hf": 0.05, "Tc": 0.01, "Zr": 0.0}, "lowest_empty_state_shares": {"O": 0.49, "Si": 0.02, "Hf": 0.0, "Tc": 0.49, "Zr": 0.0}, "threshold_shift_V": -1.535, "largest_force_left_eV_per_angstrom": 0.804, "dopants": {"Tc": {"effective_coordination_number": 3.99, "oxygen_bond_angstrom": 1.733, "share_of_its_oxygens_on_Si": 0.15, "share_of_its_oxygens_on_Hf": 0.46}, "Zr": {"effective_coordination_number": 4.41, "oxygen_bond_angstrom": 1.993, "share_of_its_oxygens_on_Si": 0.75, "share_of_its_oxygens_on_Hf": 0.12}}, "Si_O_Si_bridges": 43, "oxygens_on_one_Si": 10, "O_O_bonds": 0}, "structure_from_the_learned_potentials": {"cell_angstrom": [10.5, 10.5, 32.0], "elements": "O O Si O O Si O Si Si O O O Si O O O O O O O O O O Si O O O O O Si Si O Si Si O O O O Si O O O O Si Si O Si Si Si O O Si Si O Si O O O Si O O O Si O Si O O Si O O O Si O O Hf O O O Hf O Hf O O O O O O Hf O O Hf O O O O O Hf O Hf O Hf O Hf O Hf Hf O Hf Hf Hf O Hf O O Hf O O Hf O Hf O Hf O O O O O O O O Hf Hf O Hf O O O O Hf O Hf O O O O O O O Tc Zr O O O O Tc O O O O Tc O Zr Tc O O O O O O O O O O Tc Tc O O", "tags": "101110010000011110111100011001100101111000100010100000101101001000011010121221211211122112111121122211222212222121212122112212211112111222211212111111111111111111111111111111111", "positions_angstrom": [[7.695, 8.797, 11.632], [4.267, 9.809, 8.924], [1.923, 2.557, 10.607], [3.283, 9.27, 14.403], [0.453, 2.19, 11.106], [1.011, 0.326, 6.877], [6.202, 9.382, 7.003], [8.306, 9.719, 12.787], [4.406, 6.244, 7.345], [1.91, 1.123, 5.775], [3.037, 5.492, 7.736], [6.726, 3.792, 5.316], [10.164, 8.204, 6.764], [1.145, 6.738, 10.187], [7.4, 5.457, 17.573], [3.554, 6.582, 14.557], [8.188, 2.896, 11.876], [7.624, 4.59, 7.734], [2.278, 9.108, 10.439], [5.413, 2.594, 12.743], [5.376, 4.72, 15.219], [2.736, 1.234, 10.074], [8.337, 10.475, 7.994], [10.288, 6.881, 9.305], [7.386, 8.302, 9.042], [1.954, 3.775, 9.501], [2.193, 7.617, 12.555], [5.408, 3.419, 7.597], [9.9, 5.67, 8.299], [4.234, 5.183, 14.1], [5.007, 6.698, 11.669], [10.489, 1.35, 7.582], [3.357, 1.663, 6.302], [2.323, 7.567, 10.92], [8.288, 2.269, 6.662], [6.963, 0.224, 13.175], [3.759, 6.829, 10.623], [2.769, 2.973, 11.957], [7.654, 7.669, 10.494], [9.252, 4.658, 5.812], [2.946, 2.609, 7.583], [0.332, 9.541, 6.151], [4.813, 7.943, 12.719], [2.288, 4.052, 7.911], [7.985, 3.82, 6.344], [8.599, 2.178, 9.298], [7.576, 2.608, 10.445], [4.647, 9.438, 7.383], [2.785, 10.265, 9.439], [0.233, 6.815, 6.129], [1.908, 10.267, 8.101], [6.268, 4.406, 8.587], [8.918, 1.454, 7.9], [4.84, 5.424, 5.979], [2.499, 0.02, 15.077], [10.433, 8.205, 8.378], [3.256, 3.904, 14.307], [6.572, 3.815, 10.034], [7.622, 9.087, 7.657], [9.081, 6.925, 10.397], [4.16, 0.255, 6.53], [5.475, 5.844, 8.554], [3.424, 7.906, 13.59], [4.175, 7.852, 7.136], [10.364, 5.351, 6.767], [8.543, 8.26, 6.604], [1.026, 4.237, 6.91], [2.301, 2.83, 13.506], [4.845, 5.36, 12.612], [4.233, 2.712, 5.386], [6.52, 1.281, 10.554], [5.255, 3.833, 6.001], [9.621, 0.555, 19.697], [6.676, 0.765, 26.624], [1.587, 2.365, 22.604], [6.679, 4.264, 26.634], [1.425, 0.763, 26.625], [2.88, 0.781, 22.846], [2.72, 9.505, 26.256], [5.459, 4.306, 19.323], [6.816, 2.663, 19.272], [9.446, 2.512, 24.865], [8.102, 3.17, 20.72], [1.007, 10.072, 15.382], [6.089, 6.277, 20.891], [9.118, 7.764, 26.677], [6.724, 6.011, 24.672], [6.0, 6.421, 18.926], [8.682, 6.249, 21.236], [6.721, 9.514, 24.667], [1.414, 9.572, 22.584], [8.622, 8.87, 20.879], [5.462, 7.585, 23.041], [1.806, 0.693, 20.306], [6.725, 2.521, 24.67], [3.614, 3.065, 16.987], [7.143, 6.229, 22.689], [1.473, 6.009, 24.672], [2.723, 2.508, 26.258], [6.677, 7.766, 26.626], [7.974, 9.655, 18.999], [8.144, 4.324, 22.916], [7.972, 9.511, 26.251], [4.193, 9.507, 24.865], [0.059, 0.762, 25.151], [7.973, 2.51, 26.255], [8.888, 9.95, 17.309], [7.973, 6.011, 26.257], [2.722, 6.006, 26.26], [0.058, 7.761, 25.151], [3.866, 7.758, 26.682], [4.485, 4.281, 21.188], [3.871, 4.257, 26.684], [3.194, 9.145, 21.682], [5.307, 7.759, 25.154], [6.319, 2.907, 17.163], [4.195, 6.009, 24.872], [7.215, 9.564, 22.596], [1.424, 7.758, 26.627], [0.062, 4.262, 25.155], [5.099, 1.724, 15.107], [9.569, 4.449, 21.514], [9.117, 0.759, 26.676], [9.444, 9.513, 24.859], [7.084, 7.981, 18.622], [3.865, 0.753, 26.678], [1.475, 2.518, 24.671], [5.654, 2.21, 20.937], [3.096, 2.911, 21.389], [0.899, 1.771, 17.923], [4.399, 7.626, 21.306], [5.312, 4.261, 25.159], [10.204, 5.213, 17.305], [7.034, 2.491, 22.561], [8.044, 7.859, 23.157], [4.198, 2.511, 24.871], [1.471, 9.51, 24.668], [9.121, 4.26, 26.678], [5.307, 0.759, 25.152], [5.58, 0.79, 23.049], [4.338, 0.506, 21.48], [1.428, 4.261, 26.633], [9.453, 0.163, 12.22], [9.445, 6.012, 24.868], [8.722, 3.017, 18.127], [5.54, 4.209, 22.884], [4.962, 8.688, 16.966], [2.605, 1.346, 14.157], [10.059, 7.585, 20.581], [9.549, 10.243, 15.509], [0.383, 2.984, 20.55], [3.452, 5.901, 21.446], [6.838, 0.74, 18.962], [5.766, 9.484, 21.171], [8.74, 4.434, 17.07], [4.407, 7.501, 19.235], [6.443, 6.693, 10.957], [8.576, 4.05, 15.444], [0.353, 4.006, 22.961], [5.746, 1.068, 12.173], [8.666, 9.019, 14.175], [9.794, 2.09, 12.785], [0.52, 1.519, 19.538], [0.288, 8.001, 22.951], [8.092, 0.841, 22.478], [4.097, 10.398, 19.213], [4.353, 0.172, 12.058], [9.219, 1.416, 14.658], [3.233, 0.238, 16.554], [9.739, 7.56, 18.924], [0.758, 3.153, 13.694], [0.774, 8.836, 20.632], [2.306, 8.553, 17.897], [3.711, 9.457, 17.794], [5.004, 3.097, 16.065], [0.458, 6.075, 20.766], [0.332, 0.786, 22.906]]}, "structure_after_r2SCAN": {"cell_angstrom": [10.5, 10.5, 32.0], "elements": "O O Si O O Si O Si Si O O O Si O O O O O O O O O O Si O O O O O Si Si O Si Si O O O O Si O O O O Si Si O Si Si Si O O Si Si O Si O O O Si O O O Si O Si O O Si O O O Si O O Hf O O O Hf O Hf O O O O O O Hf O O Hf O O O O O Hf O Hf O Hf O Hf O Hf Hf O Hf Hf Hf O Hf O O Hf O O Hf O Hf O Hf O O O O O O O O Hf Hf O Hf O O O O Hf O Hf O O O O O O O Tc Zr O O O O Tc O O O O Tc O Zr Tc O O O O O O O O O O Tc Tc O O", "tags": "101110010000011110111100011001100101111000100010100000101101001000011010121221211211122112111121122211222212222121212122112212211112111222211212111111111111111111111111111111111", "positions_angstrom": [[7.8, 8.763, 11.727], [4.267, 9.809, 8.924], [1.977, 2.579, 10.591], [3.228, 9.393, 14.303], [0.509, 2.186, 11.065], [1.011, 0.326, 6.877], [6.202, 9.382, 7.003], [8.388, 9.709, 12.893], [4.406, 6.244, 7.345], [1.91, 1.123, 5.775], [3.037, 5.492, 7.736], [6.726, 3.792, 5.316], [10.164, 8.204, 6.764], [1.152, 6.753, 10.172], [7.21, 6.981, 17.274], [3.596, 6.736, 14.551], [8.232, 2.965, 11.881], [7.624, 4.59, 7.734], [2.258, 9.151, 10.441], [5.415, 2.507, 12.959], [5.462, 4.938, 15.133], [2.794, 1.26, 10.056], [8.337, 10.475, 7.994], [10.288, 6.881, 9.305], [7.386, 8.302, 9.042], [1.963, 3.797, 9.491], [2.192, 7.645, 12.527], [5.408, 3.419, 7.597], [9.9, 5.67, 8.299], [4.234, 5.326, 14.076], [5.0, 6.788, 11.632], [10.489, 1.35, 7.582], [3.357, 1.663, 6.302], [2.319, 7.602, 10.899], [8.288, 2.269, 6.662], [6.944, 0.141, 13.243], [3.763, 6.901, 10.572], [2.845, 3.044, 11.9], [7.684, 7.707, 10.517], [9.252, 4.658, 5.812], [2.946, 2.609, 7.583], [0.332, 9.541, 6.151], [4.794, 8.054, 12.652], [2.288, 4.052, 7.911], [7.985, 3.82, 6.344], [8.599, 2.178, 9.298], [7.616, 2.648, 10.466], [4.647, 9.438, 7.383], [2.792, 10.286, 9.436], [0.233, 6.815, 6.129], [1.908, 10.267, 8.101], [6.268, 4.406, 8.587], [8.918, 1.454, 7.9], [4.84, 5.424, 5.979], [2.673, 0.23, 15.039], [10.433, 8.205, 8.378], [3.219, 4.109, 14.252], [6.57, 3.808, 10.029], [7.622, 9.087, 7.657], [9.085, 6.924, 10.389], [4.16, 0.255, 6.53], [5.475, 5.844, 8.554], [3.418, 8.015, 13.549], [4.175, 7.852, 7.136], [10.364, 5.351, 6.767], [8.543, 8.26, 6.604], [1.026, 4.237, 6.91], [2.435, 2.918, 13.473], [4.837, 5.468, 12.582], [4.233, 2.712, 5.386], [6.566, 1.313, 10.652], [5.255, 3.833, 6.001], [10.428, 1.862, 19.592], [7.041, 2.193, 26.943], [1.992, 3.848, 22.934], [7.044, 5.693, 26.953], [1.79, 2.191, 26.944], [3.235, 2.205, 23.144], [3.086, 10.934, 26.575], [5.948, 5.7, 19.557], [7.321, 4.032, 19.602], [9.812, 3.941, 25.184], [8.579, 4.527, 21.053], [1.123, 10.551, 15.356], [6.417, 7.672, 21.147], [9.483, 9.193, 26.996], [7.09, 7.44, 24.992], [6.224, 7.799, 19.05], [9.125, 7.671, 21.607], [7.086, 10.943, 24.986], [1.865, 11.088, 22.898], [9.011, 10.452, 21.317], [5.877, 9.036, 23.358], [2.625, 2.292, 20.236], [7.09, 3.95, 24.99], [4.083, 3.427, 17.184], [7.527, 7.64, 22.976], [1.838, 7.437, 24.992], [3.088, 3.937, 26.577], [7.042, 9.194, 26.945], [8.542, 10.856, 19.331], [8.55, 5.734, 23.232], [8.338, 10.94, 26.57], [4.558, 10.936, 25.184], [0.424, 2.191, 25.47], [8.339, 3.939, 26.574], [9.194, 10.839, 17.434], [8.338, 7.44, 26.577], [3.087, 7.435, 26.579], [0.423, 9.19, 25.471], [4.232, 9.187, 27.002], [4.942, 5.76, 21.481], [4.236, 5.685, 27.004], [3.607, 10.608, 21.976], [5.672, 9.187, 25.474], [6.777, 3.908, 17.43], [4.561, 7.438, 25.191], [7.637, 10.958, 22.887], [1.79, 9.187, 26.947], [0.427, 5.69, 25.474], [5.817, 2.093, 15.597], [9.964, 5.868, 21.839], [9.483, 2.188, 26.995], [9.81, 10.941, 25.178], [7.403, 9.303, 19.058], [4.231, 2.182, 26.997], [1.841, 3.947, 24.99], [6.086, 3.599, 21.197], [3.551, 4.384, 21.775], [1.408, 3.737, 18.197], [4.796, 9.037, 21.67], [5.677, 5.69, 25.478], [9.986, 7.312, 16.924], [7.443, 3.909, 22.9], [8.418, 9.253, 23.517], [4.563, 3.94, 25.19], [1.836, 10.938, 24.988], [9.486, 5.688, 26.997], [5.672, 2.188, 25.472], [5.922, 2.287, 23.38], [4.766, 1.974, 21.843], [1.794, 5.69, 26.952], [9.458, 0.186, 12.235], [9.811, 7.44, 25.188], [8.925, 5.152, 18.457], [5.957, 5.636, 23.18], [5.118, 8.779, 17.246], [2.982, 1.51, 14.098], [10.626, 9.048, 21.186], [9.651, 10.53, 15.614], [0.824, 4.262, 20.948], [3.859, 7.321, 21.893], [7.623, 2.13, 19.321], [6.119, 10.968, 21.471], [8.744, 6.17, 17.028], [4.598, 8.786, 19.627], [6.446, 6.758, 10.944], [8.696, 5.28, 15.604], [0.747, 5.456, 23.277], [5.8, 1.057, 12.254], [8.751, 9.15, 14.337], [9.854, 2.109, 12.756], [1.174, 3.022, 19.696], [0.561, 9.417, 23.114], [8.466, 2.272, 22.946], [4.454, 11.221, 18.918], [4.412, 0.185, 12.011], [9.177, 1.577, 14.595], [3.559, 0.392, 16.406], [10.128, 9.158, 19.531], [0.869, 3.058, 13.676], [1.24, 10.436, 21.003], [2.433, 9.304, 18.275], [3.965, 9.913, 17.953], [5.512, 3.562, 16.331], [0.975, 7.539, 21.153], [0.751, 2.237, 23.174]]}, "run_times": ["melt and quench of 2 cells with the learned potential PET-MAD, 64 runs (177 atoms): 2,389 to 5,946 s each on 4 vCPUs (AMD EPYC, Intel Xeon).", "r²SCAN relaxation, 128 runs (177 atoms): 175 to 1,146 s each on 16 vCPUs (AMD EPYC, Intel Xeon).", "HSE06 single point, 2 runs (177 atoms): 829 to 1,433 s each on 16 vCPUs (AMD EPYC, Intel Xeon)."]}